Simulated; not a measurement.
{"formula": "LaMg2", "space_group": "P6_3/mmc", "property": "surface energy and work function", "of": {"face": "(1 0 -1 1)", "terminations": ["half a plane of Mg, with Mg at 0.38 Å beneath it as cut", "half a plane of Mg, with La at 0.75 Å beneath it as cut"]}, "method": {"name": "r²SCAN on a slab", "program": "dft", "known_error": "In our r²SCAN tests, work functions were 0.2 eV too low on average and up to 0.7 (37 faces of 16 crystals), and five elements' mean surface energies within 21% of measurement; compounds' are untested."}, "notes": ["The surface stress is rough: in our test on one face of a metal, it went from 0.8 to 1.9 N/m with the mesh and the thickness.", "The cut leaves half of one plane on each side, and a face that ends in a whole plane can have very different values.", "The cut breaks 26.6 La–Mg (3.61 to 3.69 Å), 9.8 Mg–Mg (3.07 to 3.17 Å) and 4.2 La–La (3.88 Å) bonds per nm², for the two new faces together.", "The slab's two sides differ, so its energy and stress are their means, and any pair of numbers is in the order of the terminations.", "The slab is bare and stoichiometric. A learned potential (PET-OMat) chose its cut and starting positions, from which r²SCAN relaxed it, with its middle held. A reconstruction may have been missed, and no other thickness was tried.", "The remaining notes are on the crystal's structure and ground state.", "A real form can lie above another if it is made at high pressure or temperature. DFT can also misrank two forms, as r²SCAN puts rutile above anatase, and hcp Co above bcc."], "structure": {"cell": {"a": 6.239, "c": 10.103}, "sites": [["La", "4f", "1/3", "2/3", 0.0708], ["Mg", "2a", 0, 0, 0], ["Mg", "6h", 0.8306, 0.6612, 0.25]], "relaxed_in": "r²SCAN", "starting_structure": "a calculated one from the Materials Project", "slab": {"atoms": 72, "thickness_A": 14.3, "surface_cell": {"a": 6.24, "b": 22.91, "gamma": 90.0}}}, "values": {"mean_surface_energy_J_per_m2": 0.88, "work_function_eV": [3.45, 3.18], "mean_tensile_surface_stress_averaged_over_directions_N_per_m": 0.6, "outer_atoms_move_out_from_slab_middle_A": [{"Mg": -0.15}, {"Mg": -0.18}]}, "ground_state": {"method": "r²SCAN", "program": "dft", "energy_above_hull_meV_per_atom": 13, "magnetic_order": "none"}, "notes_on_the_results": {"notes": ["Another cut of this face gives 0.89 J/m², as the mean of its two sides.", "Another cut of this face gives 0.87 J/m².", "The remaining notes are on the crystal's structure and ground state.", "The crystal lies 13 meV per atom above another structure of this formula, a measured one (COD 2206344) in space group Fd-3m."]}, "run_times": {"this_property": ["The learned potential PET-OMat, first guess at the structure, which DFT may not use (12 atoms): 10 s on 4 vCPUs (AMD EPYC).", "The learned potential PET-OMat, screening and relaxations of candidate slabs, 3 runs (at most 112 atoms): from 33 s (1 face) to 2.6 min (12 faces) on 16 vCPUs, summing to 4.6 min.", "r²SCAN relaxation in a fixed cell, 7 runs (cell with vacuum): from 25 s (24 atoms, 36 k-points, 4 steps) to 7.0 min (72 atoms, 12 k-points, 7 steps) on 16 vCPUs (AMD EPYC), summing to 20 min.", "r²SCAN single point, 13 runs: from 9 s (12 atoms, 567 k-points) to 3.1 min (72 atoms, 27 k-points, cell with vacuum) on 16 vCPUs (AMD EPYC), summing to 17 min.", "Together these used 11 vCPU-hours.", "These runs were for 7 cuts of its faces together."]}}